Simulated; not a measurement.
{"title": "A matched pair for the selective deposition of Mo: Mo(NtBu)₂(NMe₂)₂, with no inhibitor, on TiN(100) and on SiO₂", "precursor": "Mo(NtBu)₂(NMe₂)₂ [bis(tert-butylimido)bis(dimethylamido)molybdenum]", "co-reactant": "H₂ [hydrogen]", "series": ["Selective deposition: Mo(NtBu)₂(NMe₂)₂ [bis(tert-butylimido)bis(dimethylamido)molybdenum], with no inhibitor, on two surfaces. The first is each member in turn, and the second is amorphous SiO₂ with 4.1 OH per nm²", "Selective deposition: each precursor, with no inhibitor, on two surfaces. The first is bare TiN(100), and the second is amorphous SiO₂ with 4.1 OH per nm²"], "method": "Plane-wave PAW DFT, on periodic slabs. Learned potentials quenched any glass and proposed the poses and paths, and r²SCAN+rVV10 refined the lowest, so it gives the structures, bond lengths and charges. The other functionals' energies are single points on those structures, with hybrids only where the slab has a gap. A lower pose or path may exist, and only a few sorts of first reaction were searched.", "known_errors": "Such calculations failed our test of whether they predict a measured selectivity. A kinetic rule, which we fixed beforehand, turned their energies into a call of growth on one surface, on the other, or with no selectivity. It was right for 22 of 50 published cases (44%), where always saying “no selectivity” is right for 25. Of the 25 selective cases it got 6 and had 3 backwards, and it called 9 of the other 25 selective. Where all the functionals agreed it was right for 19 of 38. On 24 further cases it got 11, as does that same guess. This tests the slabs, the energies and that rule together, and says nothing of any one energy's accuracy. The simpler comparisons of rates that are given here weren't tested themselves, and neither they nor the methods' agreement should be read as a forecast of whether or where a film grows. Each surface is one small, ideal patch, which is taken to stay as it is. A rate is that of the most reactive site that was found, however scarce, so a face with few such sites can seem as reactive as one with many. Steps, grain boundaries, dirt, later reactions, the precursor's decomposition in the gas and the growth of nuclei are left out, so a ratio of first steps' rates isn't a film's selectivity. This method's transition states missed our check against measurements: r²SCAN+rVV10 put 18 of 19, mostly of small molecules on silicon and metals, lower against the gas than experiments do, and was off by 0.38 eV on average (76% of their mean size, or 3.7 decades in a rate at 250 °C), and rev-vdW-DF2 by 0.30 eV (59%). A second check judged r²SCAN+rVV10's mean errors by pass marks that we fixed beforehand. Its measurements are mostly of small molecules, and its desorptions mostly of weakly bound ones, near 200 K. The 55 free-energy barriers to desorption from metals were 22% off, mostly too high, which passes, but is no better than guessing one value for all (rev-vdW-DF2 was 30% off, mostly too low, and misses). Without Au and Ag r²SCAN+rVV10's error is 32%, which would miss. The 31 on bare oxides and graphite were 18% off, which passes (rev-vdW-DF2 was 29% off, and misses). The 20 prefactors of desorption were 1.5 decades off, mostly too high, which only just passes, but is no better than guessing one value for all. The 16 free-energy barriers to a first reaction on metals were 26% off, mostly too low, which misses (rev-vdW-DF2 was 26% off, mostly too low, and misses). The 14 free-energy barriers to a layer's decomposition on metals were 51% off, mostly too high, which misses, and is no better than guessing one value for all (rev-vdW-DF2 was 50% off, and misses). The worst was four times too high, in a perfect layer that left its fragments no free site, and 3 more layers gave no value. The 10 chances that a precursor reacts at a collision were 4.2 decades off, too high in 8, which misses, and is no better than guessing one value for all (rev-vdW-DF2 was 4.0 decades off, too high in 8, and misses). About half of those references are our estimates from the dose that saturates a face, whereas the calculation is for its best site. The 12 chances that H₂ or CH₄ reacts at a collision with a metal were 1.6 decades off, too high in 12, which passes (rev-vdW-DF2 was 1.0 decades off, too high in 10, and passes). The 43 full layers' densities were 27% off, which misses. On metals the outcome was right for 42 of 43 molecules that react on heating, and 18 of 27 that leave whole, which misses. Another 5 of its slowest cases hadn't ended. No rate was checked for a precursor of Mo, Ru or Hf, on a native oxide, or for any precursor on a layer. The SiO₂ slab isn't in its lowest form. The values here count from the slab as it was prepared, unless they say otherwise.", "definitions": "Energies are electronic ones, in eV, with no zero-point term. A binding energy, a top and a reaction energy count from the surface and the molecule apart, and are negative where they lie lower. A reaction's top is its highest saddle, or what stands in for one, and its products may lie higher still. Its barrier is that top above the whole molecule's bound state, as it's given. No barrier was searched between that state and the gas or a path's start, so the desorption barrier is taken as the binding's size. A reaction's values are those of the site where its path was followed, and its product may lie lower at another. A table of the fastest reaction's rates takes each method's own fastest at each temperature. A star marks what is bound to the surface, and ·H a molecule or ligand that has taken up a hydrogen.", "rates": {"about": "Rates are by transition-state theory, from each named method's energies on r²SCAN+rVV10's structures, with a value for each temperature. The spread is the range of the methods' logarithms. rev-vdW-DF2 and optB88-vdW are close kin, so their agreement shows little. Gases are ideal, with their translation, rigid rotation, symmetry number and spin. Calculated vibrations are r²SCAN+rVV10's harmonic ones, of the whole molecule and of the surface's light atoms that it engages. A small imaginary one counts as real, and any under 50 cm⁻¹ is raised to that. Estimated vibrations come from a rule of ours, which turns a gas's rigid motions into soft vibrations and is fitted to calculated ones, so their prefactors are only typical ones. On 919 calculated states, most of them outside that fit, it misses the free energy's thermal part by 12% on average (about 13-fold in a rate at 280 °C), and by far more with bulky ligands, so it's shifted to match a like calculated state where there is one. Where H₂ meets a precursor's fragment, the estimate for a top or an added product is instead the median of the like calculated ones, which misses those by 7% on average. Every site is taken to cover 0.2 nm², to match the calculated one, to ignore its neighbours and to trap each molecule that strikes it while it's empty. Desorption follows from that by detailed balance. “At once” marks a constant over kT/h, about 10¹³ s⁻¹, where this theory fails and no spread is given. A reaction's rate is how fast an unreacted site is converted for good, if that were its only reaction. A product can fall back until its by-product leaves, or until a further step uses it up, which is assumed to take a second. Only the time that a site spends unreacted is counted, so a rate can exceed that step's. A reaction with no barrier, whose product lies below the bound molecule, is taken straight from the gas, with no wait as that molecule, so its rate is an upper limit. An H atom that splits off an arriving molecule on a metal is assumed not to return. The rate includes the wait for a molecule, so it can't exceed the collisions, and methods that all reach that limit may still differ on the barrier. Tunnelling, other conformers and a weakly bound molecule's free gliding are left out, so the spread isn't the whole error. These are single steps on an ideal face, and not rates of growth.", "celsius": [150, 250, 350], "pressures_Pa": {"precursor": 10, "co-reactant": 100}}, "surfaces": {"TiN(100)": {"is": "bare TiN(100)", "work_function_eV": {"r²SCAN+rVV10": 2.78}}, "SiO₂": {"is": "amorphous SiO₂ with 4.1 OH per nm²", "note": "This is one patch of 1.5 nm² of one glass, whose sites differ from each other and from other patches'. It has strained small rings, and hollows about 5 Å deep.", "slab's_band_edges_from_the_vacuum_eV": {"r²SCAN+rVV10": {"highest_filled": -8.15, "lowest_empty": -1.93}, "HSE06-D3(BJ)": {"highest_filled": -9.09, "lowest_empty": -1.75}}}}, "precursor_on_the_clean_surfaces": {"TiN(100)": {"cell": "1.78 nm², 160 atoms before the gas, 3×3 k-points and 510 eV", "whole_molecule": {"held_by": "4 bonds between its N and the face's Ti and 1 bond between its Mo and the face's N", "shortest_distances_Å": {"its N to the face's Ti": 1.93, "its Mo to the face's N": 2.06}, "its_most_stretched_bond": "Mo–N, by 16%", "bader_charge_of_the_bound_molecule_e": -1.49, "binding_energy_eV": {"r²SCAN+rVV10": -4.38, "rev-vdW-DF2": -3.51, "optB88-vdW": -3.94, "spread": "0.87 eV (20%)"}, "vibrations": "calculated", "desorption": {"log10_prefactor_per_second_at_250_C": 24.7, "log10_rate_constant_per_second": {"r²SCAN+rVV10": [-26.5, -16.7, -10.1], "rev-vdW-DF2": [-16.2, -8.3, -3.0], "optB88-vdW": [-21.3, -12.5, -6.5], "spread": [10.3, 8.4, 7.1]}}}, "fastest_reaction_by_r²SCAN+rVV10_at_250_C": {"equation": "Mo(NtBu)₂(NMe₂)₂ → Mo(NtBu)₂(NMe₂)* + NMe₂*", "doubts": ["Some of these results are doubtful; see the notes after them."], "sort": "scission of its Mo–NMe₂ bond", "lengths_at_its_top_Å": {"Mo–N, parting": 3.7}, "bader_charge_of_the_gas's_atoms_at_its_end_e": -1.53, "barrier_eV": {"r²SCAN+rVV10": 1.36, "rev-vdW-DF2": 1.33, "optB88-vdW": 1.32, "spread": "0.04 eV (3%)"}, "top_eV": {"r²SCAN+rVV10": -3.02, "rev-vdW-DF2": -2.18, "optB88-vdW": -2.62, "spread": "0.84 eV (28%)"}, "reaction_energy_eV": {"r²SCAN+rVV10": -4.17, "rev-vdW-DF2": -3.3, "optB88-vdW": -3.75, "spread": "0.87 eV (21%)"}, "vibrations": "calculated", "log10_prefactor_per_second_at_250_C": 13.6, "notes_on_the_results": {"doubts": ["By r²SCAN+rVV10 at 250 °C its product mostly falls back, so its rate rests on the assumed further step, and would be higher if that is quicker."]}}, "log10_rate_of_the_fastest_reaction_per_site_per_second": {"r²SCAN+rVV10": [-2.1, 0.3, 0.6], "rev-vdW-DF2": [-1.8, 0.3, 0.6], "optB88-vdW": [-1.6, 0.5, 0.8], "spread": [0.5, 0.2, 0.2]}, "other_reactions": [{"equation": "Mo(NtBu)₂(NMe₂)₂ → C₁₂H₂₉MoN₄* + H*, by C–H scission, with the H going to the face's N", "doubts": ["Some of these results are doubtful; see the notes after them."], "r²SCAN+rVV10": {"top_eV": -2.46, "reaction_energy_eV": -2.49}, "notes_on_the_results": {"doubts": ["At 250 °C its product mostly falls back.", "Its product is only a shoulder just past the saddle, and no settled form of it was found."]}}]}, "SiO₂": {"cell": "1.45 nm², 101 atoms before the gas, 1×1 k-points and 540 eV", "whole_molecule": {"held_by": "2 hydrogen bonds between its N and the face's H", "shortest_distances_Å": {"its N to the face's H": 1.77}, "bader_charge_of_the_bound_molecule_e": 0.15, "binding_energy_eV": {"r²SCAN+rVV10": -1.36, "rev-vdW-DF2": -1.24, "optB88-vdW": -1.6, "HSE06-D3(BJ)": -1.43, "ωB97M-V": -1.3, "spread": "0.36 eV (26%)"}, "vibrations": "calculated", "desorption": {"log10_prefactor_per_second_at_250_C": 21.2, "log10_rate_constant_per_second": {"r²SCAN+rVV10": [6.0, 8.9, 10.9], "rev-vdW-DF2": [7.5, 10.1, 11.9], "optB88-vdW": [3.1, 6.6, 8.9], "HSE06-D3(BJ)": [5.2, 8.3, 10.3], "ωB97M-V": [6.7, 9.5, 11.4], "spread": [4.4, 3.5, 3.0]}}}, "fastest_reaction_by_r²SCAN+rVV10_at_250_C": {"equation": "O–H* + Mo(NtBu)₂(NMe₂)₂ → O–Mo(NtBu)₂(NMe₂)* + HNMe₂", "doubts": ["Some of these results are doubtful; see the notes after them."], "sort": "exchange of its NMe₂ with the face's O–H", "reaction_energy_with_the_by_product_in_the_gas_eV": {"r²SCAN+rVV10": -1.48, "rev-vdW-DF2": -1.34, "optB88-vdW": -1.65, "HSE06-D3(BJ)": -1.62, "ωB97M-V": -1.53, "spread": "0.31 eV (21%)"}, "desorption_barrier_of_the_by_product_eV": {"r²SCAN+rVV10": 0.76, "rev-vdW-DF2": 0.64, "optB88-vdW": 0.73, "HSE06-D3(BJ)": 0.6, "ωB97M-V": 0.75, "spread": "0.16 eV (21%)"}, "vibrations": "calculated", "notes_on_the_results": {"doubts": ["No barrier was found on the path to its product, so its rate is an upper limit."]}}, "log10_rate_of_the_fastest_reaction_per_site_per_second": {"r²SCAN+rVV10": [4.2, 4.1, 4.1], "rev-vdW-DF2": [4.2, 4.1, 4.1], "optB88-vdW": [4.2, 4.1, 4.1], "HSE06-D3(BJ)": [4.2, 4.1, 4.1], "ωB97M-V": [4.2, 4.1, 4.1], "spread": [0.0, 0.0, 0.0]}, "other_reactions": [{"equation": "O–H* + Mo(NtBu)₂(NMe₂)₂ → O–Mo(NtBu)(NHtBu)(NMe₂)₂*", "doubts": ["Some of these results are doubtful; see the notes after them."], "r²SCAN+rVV10": {"top_eV": -1.3, "reaction_energy_eV": -1.75}, "notes_on_the_results": {"doubts": ["At 250 °C its product mostly falls back.", "Another proposed path, which might be lower, came to nothing in DFT."]}}]}}, "co_reactant_on_the_clean_surface": {"TiN(100)": {"cell": "1.16 nm², 104 atoms before the gas, 3×3 k-points and 510 eV", "whole_molecule": {"held_by": "no bond or hydrogen bond, going by distances", "shortest_distances_Å": {"its H to the face's Ti": 2.24}, "bader_charge_of_the_bound_molecule_e": -0.02, "binding_energy_eV": {"r²SCAN+rVV10": -0.18, "rev-vdW-DF2": -0.12, "optB88-vdW": -0.13, "spread": "0.06 eV (33%)"}, "vibrations": "calculated", "desorption": {"log10_rate_constant_per_second": {"r²SCAN+rVV10": ["at once", "at once", "at once"], "rev-vdW-DF2": ["at once", "at once", "at once"], "optB88-vdW": ["at once", "at once", "at once"]}}}, "fastest_reaction_by_r²SCAN+rVV10_at_250_C": {"equation": "H₂ → H* + H*, on the face's metal atoms", "doubts": ["Some of these results are doubtful; see the notes after them."], "sort": "scission of its H–H bond on the face's metal atoms", "lengths_at_its_top_Å": {"H–H, parting": 1.4}, "bader_charge_of_the_gas's_atoms_at_its_end_e": -1.01, "barrier_eV": {"r²SCAN+rVV10": 1.18, "rev-vdW-DF2": 1.27, "optB88-vdW": 1.26, "spread": "0.09 eV (8%)"}, "top_eV": {"r²SCAN+rVV10": 1.01, "rev-vdW-DF2": 1.16, "optB88-vdW": 1.13, "spread": "0.15 eV (15%)"}, "reaction_energy_eV": {"r²SCAN+rVV10": 0.34, "rev-vdW-DF2": 0.64, "optB88-vdW": 0.52, "spread": "0.30 eV (88%)"}, "vibrations": "calculated", "log10_prefactor_per_second_at_250_C": 12.2, "notes_on_the_results": {"doubts": ["By r²SCAN+rVV10 at 250 °C its H could return within a second, so its rate holds only if that H is carried off."]}}, "log10_rate_of_the_fastest_reaction_per_site_per_second": {"r²SCAN+rVV10": [-7.3, -5.1, -3.6], "rev-vdW-DF2": [-9.1, -6.6, -4.8], "optB88-vdW": [-8.8, -6.3, -4.6], "spread": [1.8, 1.5, 1.2]}, "other_reactions": [{"equation": "H₂ → H* + H*, with one H going to the face's N", "r²SCAN+rVV10": {"top_eV": 0.68, "reaction_energy_eV": 0.59}, "notes_on_the_results": {"doubts": ["At 250 °C its product mostly falls back."]}}]}}, "co_reactant_on_what_the_precursor_leaves_at_250_C": {"SiO₂": {"the_fragment": "It's the product of O–H* + Mo(NtBu)₂(NMe₂)₂ → O–Mo(NtBu)₂(NMe₂)* + HNMe₂. The fragment is taken as given. By r²SCAN+rVV10 at 250 °C and 10 Pa it forms at 10^4.1 s⁻¹ for each site. An atom that is called the face's may be the fragment's.", "cell": "1.45 nm², 138 atoms before the gas, 1×1 k-points and 540 eV", "whole_molecule": {"held_by": "no bond or hydrogen bond, going by distances", "shortest_distances_Å": {"its H to the face's Si": 3.31}, "bader_charge_of_the_bound_molecule_e": 0.0, "binding_energy_eV": {"r²SCAN+rVV10": -0.06, "rev-vdW-DF2": -0.07, "optB88-vdW": -0.1, "HSE06-D3(BJ)": -0.09, "ωB97M-V": -0.08, "spread": "0.04 eV"}, "vibrations": "calculated", "desorption": {"log10_prefactor_per_second_at_250_C": 12.5, "log10_rate_constant_per_second": {"r²SCAN+rVV10": [12.9, 12.8, 12.8], "rev-vdW-DF2": [12.8, 12.7, 12.7], "optB88-vdW": [12.4, 12.4, 12.4], "HSE06-D3(BJ)": [12.5, 12.5, 12.5], "ωB97M-V": [12.6, 12.6, 12.6], "spread": [0.5, 0.4, 0.4]}}}, "fastest_reaction_by_r²SCAN+rVV10_at_250_C": {"equation": "Mo(NtBu)₂(NMe₂)* + H₂ → MoH(NtBu)₂* + HNMe₂", "sort": "transfer of its hydrogen to the fragment's NMe₂", "lengths_at_its_top_Å": {"H–H, parting": 0.97, "H–N, forming": 1.46, "Mo–H, forming": 1.89}, "barrier_eV": {"r²SCAN+rVV10": 1.22, "rev-vdW-DF2": 1.27, "optB88-vdW": 1.3, "HSE06-D3(BJ)": 1.25, "ωB97M-V": 1.34, "spread": "0.12 eV (10%)"}, "top_eV": {"r²SCAN+rVV10": 1.17, "rev-vdW-DF2": 1.2, "optB88-vdW": 1.2, "HSE06-D3(BJ)": 1.16, "ωB97M-V": 1.26, "spread": "0.10 eV (9%)"}, "reaction_energy_with_the_by_product_in_the_gas_eV": {"r²SCAN+rVV10": 0.88, "rev-vdW-DF2": 0.88, "optB88-vdW": 0.93, "HSE06-D3(BJ)": 0.7, "ωB97M-V": 0.62, "spread": "0.31 eV (35%)"}, "desorption_barrier_of_the_by_product_eV": {"r²SCAN+rVV10": 1.06, "rev-vdW-DF2": 0.93, "optB88-vdW": 1.07, "HSE06-D3(BJ)": 0.96, "ωB97M-V": 1.06, "spread": "0.14 eV (13%)"}, "vibrations": "calculated", "log10_prefactor_per_second_at_250_C": 10.2}, "log10_rate_of_the_fastest_reaction_per_site_per_second": {"r²SCAN+rVV10": [-10.7, -8.0, -6.1], "rev-vdW-DF2": [-11.1, -8.3, -6.4], "optB88-vdW": [-11.1, -8.3, -6.4], "HSE06-D3(BJ)": [-10.7, -7.9, -6.0], "ωB97M-V": [-11.9, -8.9, -6.9], "spread": [1.2, 1.0, 0.9]}, "other_reactions": [{"equation": "Mo(NtBu)₂(NMe₂)* + H₂ → MoH(NtBu)(NHtBu)(NMe₂)*", "doubts": ["Some of these results are doubtful; see the notes after them."], "r²SCAN+rVV10": {"top_eV": 1.37, "reaction_energy_eV": 0.03}, "notes_on_the_results": {"doubts": ["At 250 °C its product mostly falls back.", "Its reaction energy is that of a lower form of the product, to which no way was calculated."]}}]}}, "comparison": {"about": "These are calculated steps on ideal slabs, and no forecast of whether or where a film grows, even where the methods agree. A rule that we built on such steps called 22 of 50 published cases of selective deposition rightly (44%), where always saying “no selectivity” gets 25. What follows comes from the same states as the rates above. The precursor's uptake is how often an empty site gains it for at least a second. Where the bound molecule stays that long, every collision is assumed to count, less any that a calculated saddle before that state turns back. Otherwise it's the collisions times the chance of its likeliest reaction that leaves its central atom there. It has a range where a product can fall back or carry that atom off, or where the whole molecule, if it ignored its neighbours, would fill most sites but leaves within a second, as the further step that uses that state up takes a second or no time. Where r²SCAN+rVV10 has a by-product leave within that second, its calculated exit is the further step, and gives no range.", "log10_of_the_precursor's_uptake_on_TiN(100)_over_that_on_SiO₂": {"r²SCAN+rVV10": [0.0, 0.0, 0.0], "rev-vdW-DF2": [0.0, 0.0, 0.0], "optB88-vdW": [0.0, 0.0, 0.0], "spread": [0.0, 0.0, 0.0]}, "at_250_C": "By r²SCAN+rVV10, on TiN(100) the precursor binds by 4.4 eV and stays, and is assumed to be taken up at every collision, which is an upper limit, as any barrier on its way in is left out. On SiO₂ the precursor is taken up by reacting (O–H* + Mo(NtBu)₂(NMe₂)₂ → O–Mo(NtBu)₂(NMe₂)* + HNMe₂), at about 10^4 s⁻¹. On SiO₂ DFT didn't search for a barrier on the way to that path's start, so the rate may be too high. Its calculated uptake is within tenfold on the two by all 3 methods. It's over 1 s⁻¹ on both by all 3 methods."}, "run_times": {"about": "Measured hours of all the calculations that this pair draws on, most of which other records share. A card is a GPU.", "programs": ["dft", "dft", "PET-MAD-S 1.6.0", "simple-dftd3 1.7"], "r²SCAN+rVV10": {"core_hours": 1445.98}, "rev-vdW-DF2": {"core_hours": 87.72}, "optB88-vdW": {"core_hours": 64.76}, "HSE06-D3(BJ)": {"core_hours": 2.9, "card_hours": 0.08}, "ωB97M-V": {"core_hours": 14.73, "card_hours": 0.17}, "searches, and other runs": {"core_hours": 372.46, "card_hours": 0.12}}}